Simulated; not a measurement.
{"formula": "RbAgPo", "space_group": "P6_3/mmc", "property": "band gap", "method": {"name": "HSE06, without phonons or spin–orbit coupling, but for the values that name the coupling", "program": "dft", "known_error": "We have no test against measurement on compounds of Po or At, and in our tests on 56 of Tl, Pb or Bi, HSE06 without spin–orbit coupling missed the measured gap by 0.5 eV on average, and was usually too wide."}, "notes": ["The change that spin–orbit coupling makes to the gap is from HSE06 made self-consistent with it.", "In our tests on 16 gaps under 4 eV, HSE06 with the coupling was 0.2 eV narrower than measured on average, and it can be 1 eV narrower in an ionic crystal.", "The remaining notes are on the crystal's structure and ground state.", "Nearly all the compounds of Po from which the hull is built are copies of like elements' compounds, so a missing competing phase is likelier than usual."], "caution": "Some of these results are doubtful; see the notes after them.", "values": {"band_gap_eV": 0.46, "gap_type": "direct", "valence_top_at": "Γ", "conduction_bottom_at": "Γ", "least_direct_gap_eV": 0.46, "band_gap_with_spin_orbit_eV": 0.0}, "structure": {"cell": {"a": 4.934, "c": 10.132}, "sites": [["Rb", "2a", 0, 0, 0], ["Ag", "2c", "1/3", "2/3", 0.25], ["Po", "2d", "1/3", "2/3", 0.75]], "relaxed_in": "r²SCAN+rVV10", "starting_structure": "a guess, made by putting other elements into another crystal's structure, with its cell estimated from like compounds, by learned potentials and a fit to DFT's volumes"}, "ground_state": {"method": "r²SCAN+rVV10", "program": "dft", "energy_above_hull_meV_per_atom": 2, "band_gap_eV": 0.1, "band_gap_with_spin_orbit_eV": 0.0, "magnetic_order": "none"}, "notes_on_the_results": {"notes": ["With the coupling, any gap is under 0.05 eV."]}, "run_times": {"this_property": ["HSE06 single point with band energies, 2 runs (6 atoms, 108 k-points): 23 s (bands at 1 k-point) and 67 s (bands at 3 k-points) on 16 vCPUs (Intel Xeon).", "HSE06+SOC single point with band energies, 2 runs (6 atoms, 108 k-points): 2.0 min (bands at 1 k-point) and 2.9 min (bands at 5 k-points) on 32 vCPUs.", "Together these used 3.0 vCPU-hours."]}}